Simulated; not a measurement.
{"formula": "Mg2(SeO3)F2", "space_group": "Pnma", "property": "point defect", "of": {"defect": "F on O's site", "site": ["O", "4c", 0.163, 0.25, 0.1027]}, "method": {"name": "HSE06 supercell at one k-point, with the atoms held where r²SCAN left them after a search in PBEsol, and corrected for its size", "program": "VASP 6.6.1, with our DFT code for the band gap and the permittivities, and pydefect 0.10.1 for the correction"}, "notes": ["Charges from +1 to −1 were calculated, in a supercell of 128 atoms whose images lie 12.4 Å apart. There, at one mean-value k-point, away from Γ, VASP relaxed twelve defect structures with PBEsol, and then, with r²SCAN, the best at each charge that the defect held. A relaxation stops, often at its first step in the second functional, once it is predicted to gain under 4 meV more in the first or 8 meV in the second, and that gain is counted. One that runs out of steps may have up to 50 meV left. The size correction (after Kumagai and Oba) uses a static permittivity of 5.6 to 7.3 by axis. Of two sites it is on the one that is lowest at a charge of +1, by 0.25 eV in PBEsol. Its other charges were started only there, and on another site its levels may differ.", "Only the nearest neighbours are listed, so longer bonds may be left out.", "The remaining notes are on the crystal's structure and ground state.", "The gap in r²SCAN is typically 20 to 30% too narrow, by our tests."], "caution": "Some of these results are doubtful; see the notes after them.", "values": {"host_band_gap_eV": 6.81, "stable_charges": [1, 0, -1], "transition_levels": [{"charges": "+1/0", "above_valence_band_eV": 2.52, "below_conduction_band_eV": 4.29}, {"charges": "0/-1", "above_valence_band_eV": 4.27, "below_conduction_band_eV": 2.54}]}, "structure": {"cell": {"a": 7.156, "b": 10.107, "c": 5.193}, "sites": [["Mg", "8d", 0.0938, 0.0629, 0.2469], ["Se", "4c", 0.3193, 0.25, 0.8477], ["O", "4c", 0.163, 0.25, 0.1027], ["O", "8d", 0.0407, 0.621, 0.4273], ["F", "8d", 0.159, 0.5417, 0.9251]], "relaxed_in": "r²SCAN", "starting_structure": "a guess, made by putting other elements into another crystal's structure, and relaxing or resizing it with learned potentials"}, "ground_state": {"method": "r²SCAN", "program": "our DFT code", "energy_above_hull_meV_per_atom": 0, "magnetic_order": "none"}, "notes_on_the_results": {"notes": ["VASP then ran HSE06 on three of the defect's structures and on the perfect cell, with the atoms held. Those are the states that were stable in r²SCAN or might become so, and the hybrid hasn't tested any other charge. The valence-band top is the perfect cell's highest level, moved by r²SCAN's step from its k-point to the true top, and the gap of 6.8 eV is HSE06's by our DFT code.", "As the Fermi level rises through the gap, the defect's charge goes from +1 to 0, then −1. (+1/0) lies 2.52 eV above the valence-band top and 4.29 eV below the conduction-band bottom. (0/−1) lies 4.27 eV above the valence-band top and 2.54 eV below the conduction-band bottom.", "Counting from the valence-band top, the study from r²SCAN's energies, in the same gap, has (+1/0) at 2.53 eV; (0/−1) at 4.28 eV.", "At a charge of +1, it has 2 Mg at 2.00 Å, where O had 1 Se at 1.73 Å and 2 Mg at 2.09 Å (of which 1 Se is now 2.64 Å away), and one Se atom has moved 0.8 Å away from the defect's site. At a charge of 0, with one unpaired electron and 60% of the atoms' spin on one Se, it has 2 Mg at 1.95 Å, where O had 1 Se at 1.73 Å and 2 Mg at 2.09 Å (of which 1 Se is now 2.65 Å away), and lies 0.4 Å off the site. At a charge of −1, it has 2 Mg at 1.91 Å, where O had 1 Se at 1.73 Å and 2 Mg at 2.09 Å (of which 1 Se is now 2.94 Å away), and lies 0.5 Å off the site, and one Se atom has moved 0.7 Å away from the defect's site.", "HSE06 often makes so wide a gap too narrow, by a few tenths of an eV or, in the widest, by over 2 eV, so levels may lie further from one edge or both than is given, and one just inside the true gap may be missed."], "on_the_method": {"known_error": "This sort of defect wasn't checked systematically, but donors' levels deeper than 0.1 eV were 0.3 eV from measured ones on average, and anion vacancies' 0.5 eV."}}, "run_times": {"this_property": ["Our DFT code, r²SCAN single point (32 atoms, 36 k-points): 8 s on 4 vCPUs (AMD EPYC).", "Our DFT code, HSE06 single point with band energies (32 atoms, 18 k-points, bands at 4 k-points): 2.4 min on 16 vCPUs (Intel Xeon).", "Our DFT code, r²SCAN single point with band energies (32 atoms, 64 k-points, bands at 4 k-points): 14 s on 16 vCPUs (Intel Xeon).", "Our DFT code, r²SCAN DFPT Γ-point phonons, permittivity and Born charges with their ground state (32 atoms, 36 k-points, further k-points of its own for the field's response): 78 s on 16 vCPUs (AMD EPYC).", "pydefect, finite-size charge corrections, 13 runs: 2 to 4 s each on 4 vCPUs, summing to 35 s.", "Its runs, timed or not, include those on the perfect crystal, and the semilocal search for the defect's structures."]}}